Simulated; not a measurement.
{"formula": "La2OCl3", "space_group": "C2/m", "property": "electric field gradients and quadrupole couplings", "method": {"name": "r²SCAN+rVV10", "program": "dft", "known_error": "In our tests on 74 crystals, 83 quadrupole couplings of various elements lay typically 10% from the measured ones, and within 25% four times in five, though small ones can be far off."}, "notes": ["The gradients are for atoms at rest. Vzz is the tensor's principal value of largest size. A coupling is the size of eQVzz/h, for the isotope's tabulated quadrupole moment Q (Stone, IAEA, INDC(NDS)-0833, 2021). A site's number counts its element's sites in the structure's order.", "The remaining notes are on the crystal's structure and ground state.", "The gap of a halide in r²SCAN+rVV10 is typically 25 to 35% too narrow, by our tests."], "caution": "Some of these results are doubtful; see the notes after them.", "structure": {"cell": {"a": 15.675, "b": 4.142, "c": 10.429, "beta": 116.38}, "sites": [["La", "4i", 0.0904, 0, 0.4471], ["La", "4i", 0.3674, 0, 0.2065], ["O", "4i", 0.0816, 0, 0.6723], ["Cl", "4i", 0.1613, 0, 0.0159], ["Cl", "4i", 0.2676, 0, 0.3841], ["Cl", "4i", 0.4445, 0, 0.7715]], "relaxed_in": "r²SCAN+rVV10", "starting_structure": "a calculated one from the Open Quantum Materials Database"}, "values": {"sites": {"La1": {"Vzz_1e21_V_per_m2": 5.56, "asymmetry": 0.59, "isotope": "139La", "quadrupole_coupling_size_MHz": 27.7, "highest_NQR_line_MHz": 5.72}, "La2": {"Vzz_1e21_V_per_m2": -12.5, "asymmetry": 0.73, "isotope": "139La", "quadrupole_coupling_size_MHz": 62.4, "highest_NQR_line_MHz": 12.6}, "O": {"Vzz_1e21_V_per_m2": 1.1, "asymmetry": 0.99, "isotope": "17O", "quadrupole_coupling_size_MHz": 0.681, "highest_NQR_line_MHz": 0.181}, "Cl1": {"Vzz_1e21_V_per_m2": -2.18, "asymmetry": 0.1, "Vzz_axis": "at 66° to its shortest bond (to La)", "isotope": "35Cl", "quadrupole_coupling_size_MHz": 4.31, "highest_NQR_line_MHz": 2.16}, "Cl2": {"Vzz_1e21_V_per_m2": 2.99, "asymmetry": 0.61, "Vzz_axis": "towards a neighbouring La", "isotope": "35Cl", "quadrupole_coupling_size_MHz": 5.91, "highest_NQR_line_MHz": 3.13}, "Cl3": {"Vzz_1e21_V_per_m2": -0.69, "asymmetry": 0.07, "Vzz_axis": "at 42° to its shortest bond (to La)", "isotope": "35Cl", "quadrupole_coupling_size_MHz": 1.37, "highest_NQR_line_MHz": 0.685}}}, "ground_state": {"method": "r²SCAN+rVV10", "program": "dft", "energy_above_hull_meV_per_atom": 26, "magnetic_order": "none"}, "notes_on_the_results": {"notes": ["By Löwdin's projections, Cl1's p orbital along the axis of Vzz holds 1.85 electrons, and the two across it 1.81 each on average; Cl2's p orbital along the axis of Vzz holds 1.77 electrons, and the two across it 1.83 each on average; Cl3's p orbital along the axis of Vzz holds 1.81 electrons, and the two across it 1.80 each on average. These counts move charge from anions to cations, so they compare only between sites with like neighbours, and to about 0.03 electron. In our tests an imbalance of under 0.2 electron followed the gradient poorly.", "Where the asymmetry is near 1, Vzz's sign and axis say little."]}, "run_times": {"this_property": ["r²SCAN+rVV10 single point with electric field gradients (12 atoms, 144 k-points): 15 s on 16 vCPUs (Intel Xeon).", "r²SCAN+rVV10 single point (12 atoms, 144 k-points): 16 s on 16 vCPUs (Intel Xeon).", "Together these used 8.3 vCPU-minutes."]}}